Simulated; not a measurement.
{"material": "amorphous Al₃₉Si₃₁Hf₂₁Zr₉ oxynitride with 50% N", "nominal_atomic_percent": {"Al": 15.96, "Hf": 8.59, "N": 29.54, "O": 29.54, "Si": 12.68, "Zr": 3.68}, "how_its_cells_were_made": "The learned potential PET-MAD-S 1.6 cooled 6 melts of about 103 atoms (starting temperature 4100 to 4400 K) at 91 to 97 K/ps, with its pressure corrected to DFT's, to 45% of their starting temperature, and then to 300 K in a few ps. VASP, in r²SCAN+rVV10 without spin, then relaxed each glass's atoms and volume at 0 K. Springs kept the hot anions from pairing. So fast a quench leaves more disorder than a real glass has, and the composition may really crystallise or unmix.", "cell": "Number 2 of 6. One cell's values scatter about the glass's.", "atoms_in_the_cell": {"Al": 15, "Hf": 8, "N": 29, "O": 29, "Si": 13, "Zr": 4}, "structure": {"method": "A learned potential's quench, last relaxed in r²SCAN+rVV10 by our DFT code.", "cubic_cell_side_angstrom": 10.504, "positions_angstrom": {"Al": [[9.05, 6.86, 3.63], [6.05, 0.65, 2.54], [6.85, 4.4, 9.56], [2.71, 1.77, 10.03], [8.66, 1.26, 6.75], [5.26, 2.05, 0.28], [7.9, 0.9, 10.11], [1.88, 7.66, 6.26], [5.32, 7.23, 8.75], [8.39, 8.04, 9.12], [6.47, 9.84, 7.99], [7.09, 3.14, 4.43], [1.82, 4.83, 7.29], [5.91, 0.67, 5.15], [9.81, 9.16, 1.11]], "Hf": [[0.41, 10.49, 8.41], [6.05, 2.07, 7.68], [4.9, 9.67, 10.4], [8.86, 8.21, 6.25], [0.25, 6.21, 0.95], [9.66, 3.55, 8.95], [10.35, 1.5, 1.3], [6.97, 5.38, 6.72]], "N": [[5.45, 5.58, 9.57], [2.81, 5.62, 8.62], [6.26, 9.45, 6.19], [9.41, 0.13, 5.37], [6.57, 8.52, 9.32], [2.04, 5.18, 1.48], [1.2, 2.53, 0.13], [0.47, 2.99, 2.56], [7.22, 2.05, 5.9], [1.58, 7.43, 0.12], [3.49, 8.64, 6.18], [1.43, 5.93, 5.87], [7.88, 4.13, 8.08], [5.0, 0.31, 8.58], [5.23, 7.56, 4.29], [8.27, 3.3, 3.02], [7.66, 0.7, 8.24], [6.45, 0.52, 0.76], [8.89, 7.69, 0.38], [3.86, 7.99, 9.56], [4.96, 4.0, 7.35], [1.37, 0.17, 6.65], [2.9, 8.26, 2.66], [7.42, 6.6, 2.82], [6.35, 4.84, 4.75], [9.02, 6.29, 5.47], [5.26, 8.17, 1.51], [8.69, 2.46, 0.34], [4.47, 1.51, 6.19]], "O": [[9.96, 5.49, 2.86], [0.98, 10.04, 1.34], [8.02, 6.98, 7.71], [7.17, 0.22, 3.83], [6.01, 3.12, 1.54], [7.6, 4.85, 0.61], [4.92, 5.6, 2.52], [4.82, 10.17, 3.41], [1.52, 8.05, 7.98], [3.86, 3.18, 9.76], [9.23, 10.39, 2.42], [2.45, 3.2, 7.15], [10.19, 5.03, 10.06], [9.52, 10.48, 10.32], [6.32, 2.73, 9.59], [8.56, 8.52, 4.18], [5.68, 2.08, 3.74], [3.9, 0.9, 0.53], [3.14, 2.81, 2.02], [0.37, 8.45, 5.61], [3.58, 3.78, 4.85], [10.02, 1.74, 7.91], [10.06, 3.91, 4.97], [9.48, 9.0, 8.05], [5.5, 6.93, 6.95], [1.25, 10.13, 3.88], [0.02, 4.56, 7.39], [0.09, 8.02, 2.48], [2.25, 0.39, 9.04]], "Si": [[3.83, 3.12, 6.3], [6.04, 6.15, 3.68], [10.37, 5.28, 5.86], [9.85, 3.91, 3.36], [0.56, 10.1, 5.34], [4.17, 4.59, 8.84], [8.65, 10.12, 3.91], [1.74, 3.53, 1.52], [2.37, 7.28, 9.12], [7.69, 3.39, 1.43], [5.09, 8.18, 5.87], [4.56, 8.59, 3.03], [1.43, 9.09, 2.62]], "Zr": [[6.96, 6.95, 0.97], [4.45, 3.7, 3.12], [3.35, 6.84, 1.12], [3.39, 10.49, 7.18]]}}, "density": {"method": "The volume that VASP's r²SCAN+rVV10 gave after the learned potential's quench.", "known_error": "It was 4% from the measured density (root mean square) in 45 oxide glasses and dense films.", "g_per_cm3": 4.92}, "thermal_conductivity": {"method": "Calculated by the harmonic theory of Allen and Feldman, in r²SCAN+rVV10 without spin, by our plane-wave PAW DFT code. That relaxed the cell's atoms again at its volume, to 0.003 eV/Å, and found its force constants by perturbation theory, at 500 eV and Γ. They were interpolated to 4×4×4 wavevectors, with the long-ranged forces of the Born charges. A mode's diffusivity sums its couplings to the others by the heat flux, and we gave that sum's delta function a Gaussian's standard deviation of 1.5 meV, which is four spacings of the lower half of the modes. The modes have Bose–Einstein statistics, and the structure is frozen at every temperature. Anharmonicity, the long free paths of sound waves, any electrons' heat and a film's interfaces are left out.", "known_error": "It usually reads low, and it failed its check on films. For about 55 bulk oxide glasses at room temperature, it gave a median 0.8 of the measured value, and 0.65 to 1.1 for eight in ten. About a quarter of those were measured as diffusivities, which we multiplied by our own heat capacities. For 19 oxide and nitride films the median was 0.8 too, but that range was 0.5 to 1.6, and it predicted the changes between one laboratory's films no better than assuming none. In–Zn and In–Ga–Zn oxides read 0.45 to 0.75, and no oxide of Hf or Zr could be checked. Other temperatures are nearly unchecked, and the cold values can be much lower still, as Si₃N₄'s was at 100 K.", "at_300_k_w_per_m_k": 0.883, "along_x_y_and_z_at_300_k_w_per_m_k": [0.878, 0.867, 0.902], "by_temperature_w_per_m_k": {"100 K": 0.359, "150 K": 0.541, "200 K": 0.686, "250 K": 0.798, "300 K": 0.883, "400 K": 0.996, "500 K": 1.06, "600 K": 1.11}}, "dielectric_response": {"method": "Perturbation theory in r²SCAN+rVV10 by our DFT code, on a shifted 2×2×2 mesh, with the ions' part from the harmonic modes at Γ. One soft mode can dominate that part in a cell.", "known_error": "These weren't themselves checked against measurements. In 356 oxide cells both constants were a median 2% above those of a method in VASP, whose static constant erred by about 25% against measured oxides. That one was 1.6 to 1.8 times too high for five of nine films with much La or Zr, and only 0.4 to 0.6 of the four highest measured constants, those of Nb₂O₅, SrTa₂O₆, LaLuO₃ and a bismuth borate.", "electronic_dielectric_constant": 4.24, "static_dielectric_constant": 15.6, "mean_born_charges_e": {"Al": 2.77, "Hf": 4.7, "N": -2.62, "O": -2.23, "Si": 3.34, "Zr": 4.51}}, "run_times": ["r²SCAN+rVV10 relaxation, perturbation theory with a field and Allen–Feldman sums in our DFT code (98 atoms): 489 s on 16 vCPUs (AMD EPYC)."]}